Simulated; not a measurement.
{"formula": "TaNb3V4O20", "space_group": "Pm", "property": "Seebeck coefficient against doping and temperature", "of": {"carriers": "electrons"}, "method": {"name": "Boltzmann equation at a constant relaxation time, on HSE06's bands with spin–orbit coupling, as our own script fitted them to its levels and r²SCAN's", "program": "The DFT code and BoltzTraP2 26.3.1", "known_error": "In our only tests with gaps over 1 eV in r²SCAN, on three oxides and TiCoSb, whose gaps reach 2.2 eV, it fell short of all 14 measured coefficients, typically by a third. Our checks add no k-points between the lines that a note describes, so a value can occasionally be off by several times what they show, above all where many bands cross near an edge, as in a supercell."}, "notes": ["Each mass is that of one parabolic band with as many electrons and the same conductivity or Seebeck coefficient.", "The values without an axis are for grains of all orientations side by side. In so low a symmetry the axes are the conductivity's principal ones, which are found anew at each doping and temperature.", "While one sign of carrier conducts, the coefficient depends on how the relaxation time changes with energy, and not on its length. The second set of values has scattering in proportion to the density of states, which in doped crystals missed measurements by more, nearly always falling short, and sometimes had the wrong sign.", "The highest power factor is sought among the dopings of 10¹⁷ to 10²¹ per cm³ that give the coefficient the carriers' own sign, and leave the Fermi level within 0.5 eV of the gap.", "Doping only moves the Fermi level in the static crystal's bands, which is crude at 10²¹ per cm³. Phonon drag and polarons are left out, and whether the crystal can be so doped or so heated isn't calculated.", "The remaining notes are on the crystal's structure and ground state.", "In our tests on thirteen oxides of pentavalent V, the gap in r²SCAN was from 13% narrower than the measured one to 30% wider, and more often wider."], "structure": {"cell": {"a": 6.979, "b": 5.555, "c": 11.901, "beta": 90.07}, "sites": [["Ta", "1a", -0.0009, 0, 0.0021], ["Nb", "1a", 0.1835, 0, 0.5017], ["Nb", "1b", 0.4964, 0.5, 0.384], ["Nb", "1b", 0.6854, 0.5, 0.8844], ["V", "1a", 0.3687, 0, 0.7888], ["V", "1a", 0.8095, 0, 0.2883], ["V", "1b", 0.3103, 0.5, 0.0967], ["V", "1b", 0.869, 0.5, 0.5969], ["O", "1a", 0.0158, 0, 0.3663], ["O", "1a", 0.1601, 0, 0.8655], ["O", "1a", 0.3123, 0, 0.6467], ["O", "1a", 0.8681, 0, 0.1472], ["O", "1b", 0.3666, 0.5, 0.2377], ["O", "1b", 0.5166, 0.5, 0.0204], ["O", "1b", 0.6618, 0.5, 0.5191], ["O", "1b", 0.8104, 0.5, 0.7382], ["O", "2c", 0.1817, 0.2502, 0.0658], ["O", "2c", 0.339, 0.2501, 0.4422], ["O", "2c", 0.4958, 0.2486, 0.8198], ["O", "2c", 0.6811, 0.2489, 0.3185], ["O", "2c", 0.839, 0.2501, 0.943], ["O", "2c", 0.997, 0.2513, 0.5667]], "relaxed_in": "r²SCAN", "starting_structure": "a calculated one from the Materials Project"}, "values": {"net_doping_per_cm3": [1e+18, 1e+19, 1e+20, 1e+21], "seebeck_coefficient_microvolt_per_K": {"300 K": [-494, -301, -137, -42], "600 K": [-605, -408, -221, -78], "900 K": [-668, -470, -277, -112]}, "seebeck_coefficient_with_scattering_by_density_of_states_microvolt_per_K": {"300 K": [-409, -219, -77, -12], "600 K": [-521, -325, -145, -24], "900 K": [-586, -388, -198, -45]}, "seebeck_coefficient_by_axis_microvolt_per_K": {"best conducting": {"300 K": [-487, -294, -131, -57], "600 K": [-632, -435, -247, -95], "900 K": [-694, -496, -302, -127]}, "second": {"300 K": [-512, -319, -152, -24], "600 K": [-591, -394, -206, -61], "900 K": [-650, -452, -259, -100]}, "third": {"300 K": [-484, -291, -126, -29], "600 K": [-587, -390, -202, -56], "900 K": [-645, -447, -254, -88]}}, "conductivity_over_relaxation_time_1e18_per_ohm_m_s": {"300 K": [0.037, 0.36, 3.4, 23], "600 K": [0.031, 0.31, 2.9, 21], "900 K": [0.026, 0.25, 2.5, 19]}, "conductivity_over_relaxation_time_by_axis_1e18_per_ohm_m_s": {"best conducting": {"300 K": [0.042, 0.41, 3.7, 35], "600 K": [0.035, 0.35, 3.5, 32], "900 K": [0.033, 0.33, 3.3, 29]}, "second": {"300 K": [0.035, 0.35, 3.6, 19], "600 K": [0.033, 0.32, 3.0, 17], "900 K": [0.025, 0.25, 2.3, 15]}, "third": {"300 K": [0.033, 0.33, 2.9, 14], "600 K": [0.025, 0.25, 2.3, 13], "900 K": [0.019, 0.19, 1.8, 11]}}, "fermi_level_above_the_conduction_band_bottom_eV": {"300 K": [-0.08, -0.01, 0.07, 0.25], "600 K": [-0.22, -0.1, 0.03, 0.24], "900 K": [-0.4, -0.22, -0.04, 0.21]}, "conductivity_mass_in_electron_masses": {"300 K": [0.77, 0.78, 0.83, 1.2], "600 K": [0.91, 0.91, 0.96, 1.3], "900 K": [1.1, 1.1, 1.1, 1.5]}, "seebeck_mass_in_electron_masses": {"300 K": [1.0, 1.0, 1.2, 1.4], "600 K": [1.2, 1.2, 1.2, 1.3], "900 K": [1.3, 1.3, 1.3, 1.4]}, "highest_power_factor_over_relaxation_time_1e10_W_per_m_K2_s": {"300 K": 6.4, "600 K": 17, "900 K": 26}, "doping_at_that_power_factor_per_cm3": {"300 K": 1e+20, "600 K": 3e+20, "900 K": 5e+20}, "seebeck_coefficient_at_that_power_factor_microvolt_per_K": {"300 K": -122, "600 K": -144, "900 K": -161}, "gap_of_these_bands_eV": 3.32}, "ground_state": {"method": "r²SCAN", "program": "dft", "energy_above_hull_meV_per_atom": 0, "magnetic_order": "none"}, "notes_on_the_results": {"notes": ["The bands are r²SCAN's, corrected by a fit to HSE06's own levels at 35 k-points. Near the edges the fit misses a point that is left out of it by about 2 meV, on average.", "The bands have a gap of 3.32 eV, against a gap of 2.37 eV in r²SCAN with spin–orbit coupling.", "Within 0.3 eV of their bottom, the conduction bands have minima at Γ (one valley) and at Γ (one valley, 0.04 eV higher).", "The sums count the calculated bands' states within 1.2 eV of the band edges, with BoltzTraP2's limit on the Fermi function's argument (fd._FD_XMAX) set to 60. For the second set, our script finds the mean squared velocity at each energy in bins of 0.005 meV, on up to eight randomly shifted k-meshes.", "BoltzTraP2 interpolated the bands from 627 k-points that symmetry leaves distinct, and misses further points near the edges by about 1 meV. The crystal's lattice planes lie up to 11.9 Å apart, so each k-point near a band edge was put on a line of 16 across the zone, at right angles to those planes. As a check, the sums were repeated with lines of half as many, and with a Fourier series that is smoother from one line to the next, each time with other random shifts. That changes the given tables of Seebeck coefficients and conductivities by 2% or less, with a coefficient's size taken as at least 86 μV/K and at most 500."]}, "run_times": {"this_property": ["r²SCAN+SOC single point with band energies, 6 runs (28 atoms, 24 k-points): from 40 s (bands at 5 k-points) to 1.9 min (bands at 51 k-points) on 16 vCPUs (Intel Xeon), summing to 7.9 min.", "Gaussian-process model of a hybrid's correction to the bands, 3 runs: 1 to 2 s each on 4 vCPUs (AMD EPYC), summing to 5 s.", "HSE06+SOC single point with band energies, 4 runs (28 atoms, 8 k-points, light settings): from 3.5 min to 5.8 min (both of those: bands at 9 k-points) on 32 vCPUs (Intel Xeon), summing to 18 min.", "r²SCAN+SOC single point with band energies, 8 runs (28 atoms, 24 k-points): from 1.8 min (bands at 64 k-points) to 4.5 min (bands at 63 k-points) on 16 vCPUs (Intel Xeon), summing to 26 min.", "BoltzTraP2, band interpolation and Boltzmann transport, 3 runs (28 atoms, 42 bands): from 40 s (319 irreducible k-points) to 50 s (627 irreducible k-points) on 4 vCPUs (AMD EPYC), summing to 2.3 min.", "BoltzTraP2, band interpolation and search for valleys (28 atoms, 42 bands, 128 irreducible k-points): 3 s on 4 vCPUs (AMD EPYC).", "Together these used 19 vCPU-hours."]}}